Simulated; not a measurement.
{"formula": "Nd2Te5", "space_group": "Cmcm", "property": "relaxed structure and formation energy", "method": {"name": "r²SCAN+rVV10", "program": "our DFT code", "known_error": "On layered crystals in our tests, it missed measured formation enthalpies by 0.08 eV per atom and volumes by 1.9% on average. Its competing phases and elements may have used any of our builds. Put on one zero, their energies agreed within 0.13 meV per atom in nine of ten, but about one magnetic run in fifty ended in another state."}, "notes": ["The values with spin–orbit coupling rest on a further run, with no atom moved. All the others leave it out. In our tests on six compounds, our DFT code and VASP differed by 0.01 eV per atom on average in the coupling's effect on the formation energy. The coupling's change in the states at the Fermi level is from a coarse mesh of k-points, which in our tests left it up to 0.06 per eV per atom off.", "The hull is built from a list of measured and predicted phases of these elements, in the same method. Most of those were relaxed by a learned potential and then loosely by DFT, which in a few left the potential's cell as it was.", "The states at the Fermi level are averaged over about 0.1 eV.", "A label such as Nd1 counts that element's sites, in the structure's order.", "The formation energy is relative to double hcp Nd and trigonal Te.", "Our list of phases has no other structure of this formula, so none was compared.", "Nd is calculated as trivalent, with its 4f electrons held in the core, so their moment and levels are left out. Its PAW file is pslibrary's, regenerated with an added f projector that was set by agreement with VASP.", "Holding 4f in the core leaves false steps in formation energy from one lanthanide to the next. The energy above the hull mostly cancels these steps. A frozen 4f shell overstates the lanthanides' contraction.", "Its values with spin–orbit coupling are our DFT code's without it, plus the changes that VASP finds in r²SCAN, since our DFT code can't add it with our PAW files that hold 4f electrons in the core."], "structure": {"cell": {"a": 4.436, "b": 44.608, "c": 4.393}, "sites": [["Nd", "4c", 0, 0.0986, 0.25], ["Nd", "4c", 0, 0.307, 0.25], ["Te", "4c", 0, 0.1731, 0.25], ["Te", "4c", 0, 0.3797, 0.25], ["Te", "4c", 0, 0.5421, 0.25], ["Te", "4c", 0, 0.7501, 0.25], ["Te", "4c", 0, 0.9581, 0.25]], "relaxed_in": "r²SCAN+rVV10", "before_relaxation": {"source": "a measured one from the Crystallography Open Database", "space_group": "Cmcm", "cell": {"a": 4.409, "b": 44.1, "c": 4.409}, "sites": [["Nd", "4c", 0, 0.099, 0.25], ["Nd", "4c", 0, 0.309, 0.25], ["Te", "4c", 0, 0.174, 0.25], ["Te", "4c", 0, 0.382, 0.25], ["Te", "4c", 0, 0.54, 0.25], ["Te", "4c", 0, 0.75, 0.25], ["Te", "4c", 0, 0.96, 0.25]]}}, "values": {"formation_energy_eV_per_atom": -1.311, "energy_above_hull_meV_per_atom": 1, "band_gap_eV": 0.0, "states_at_fermi_level_per_eV_per_atom": 0.16, "unenhanced_sommerfeld_coefficient_mJ_per_K2_per_mol_of_atoms": 0.39, "density_g_per_cm3": 7.08, "volume_Å3_per_atom": 31.05, "magnetic_order_without_4f_moments": "none", "formation_energy_with_spin_orbit_eV_per_atom": -1.3, "band_gap_with_spin_orbit_eV": 0.0, "states_at_fermi_level_with_spin_orbit_per_eV_per_atom": 0.17, "dimensions_of_bonding": 2, "is_polar": false, "nearest_neighbours_Å": {"Te–Te": 3.12, "Nd–Te": 3.24}, "neighbours": {"Nd1 and Nd2": "9 Te at 3.24 to 3.37 Å", "Te1 and Te2": "5 Nd at 3.24 to 3.33 Å", "Te3 and Te5": "4 Te at 3.12 Å and 2 Nd at 3.35 to 3.36 Å", "Te4": "4 Te at 3.12 Å and 4 Nd (2 at 3.36 and 2 at 3.37 Å)"}, "lowest_mixture_of_other_formulas": [{"formula": "NdTe3", "space_group": "Cmcm", "share_of_atoms": 0.623, "formation_energy_eV_per_atom": -1.166, "structure_is_from": "the Materials Project"}, {"formula": "Nd10Te19", "space_group": "P4_2/n", "share_of_atoms": 0.377, "formation_energy_eV_per_atom": -1.553, "structure_is_by_analogy": true}], "energy_above_that_mixture_meV_per_atom": 1}, "measured": ["Measured at an unlisted temperature: a = 4.409 Å, b = 44.100 Å and c = 4.409 Å (Bulletin de la Societe Chimique de France, page 3658, 1967; COD 1541085). The relaxed volume is 1.4% larger. In the measured cell, the relaxed fractional coordinates put every atom within 0.11 Å of its measured place.", "Measured: volume 30.62 Å³/atom (diffraction)."], "notes_on_the_results": {"notes": ["DFT reaches this structure both by itself and after a learned potential has taken the relaxation's first steps. No distortion of lower symmetry was looked for, except any that an order of spins or orbitals brings, so the crystal may be unstable against one.", "Through its 9 Te, Nd1 shares faces with 4 Nd, edges with 4 Nd, and corners with 4 Nd. Through its 9 Te, Nd2 shares faces with 4 Nd, edges with 8 Nd, and corners with 4 Nd.", "The strongest bonds, judged by their lengths, form layers, and the shortest contact between those is Te–Te at 4.34 Å.", "No lower state came from starting with parallel spins."]}, "run_times": {"relaxation_and_ground_state": ["Our DFT code, r²SCAN+rVV10 single point, 5 runs (14 atoms): from 15 s (120 k-points, light settings) to 83 s (25 k-points, spin-polarised) on 4 vCPUs (Intel Xeon), summing to 4.3 min.", "Our DFT code, r²SCAN+rVV10 relaxation, 3 runs (14 atoms): from 34 s (42 k-points, 5 steps) to 2.6 min (140 k-points, 8 steps) on 4 vCPUs, summing to 3.8 min.", "Our DFT code, r²SCAN+rVV10 relaxation (14 atoms, 495 k-points, 6 steps): 5 s on one H100 GPU.", "Our DFT code, r²SCAN+rVV10 single point with band energies (14 atoms, 108 k-points, bands at 120 k-points): 14 s on 16 vCPUs (AMD EPYC)."]}}